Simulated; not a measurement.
{"formula": "C11H13BrO", "space_group": "P2_1", "property": "orbital make-up of the electronic states", "method": {"name": "r²SCAN+rVV10, with Löwdin's projections of the states", "program": "our DFT code", "known_error": "In our tests on 61 crystals, our DFT code and VASP agreed within 0.05 eV on a centre and 1 point on a share nine times in ten, but another choice of orbitals often changes a share by 10 to 60% of itself, and typically moves a centre by 0.1 eV, or by 0.3 for an early metal's d and 0.7 for a metal's p."}, "notes": ["Our DFT code projects the states on free atoms' orbitals, made orthogonal by Löwdin's method, and our own script averages over energy, so counts and shares are approximate.", "A shell's centre is the mean energy of the middle 80% of its filled states, over all its element's atoms, and its marks are the means around their 10% and 90% points. Its count includes its share of the bonds, so a formally empty shell has one too.", "Energies are from the valence-band top, and states are counted down to −12 eV. A shell may have gaps between its marks, so its centre is a mean and needn't be a level. Weight in a distant band can pull a mark far out, and the centre too.", "The shares of the highest filled and the lowest empty state are means over any states that are degenerate with them. Those within 0.3 eV can differ, since a flatter band nearby can outweigh that state.", "The rest of the states lies in shells that aren't named, such as most elements' outer s, or in no orbital, as between the atoms.", "These states are calculated without spin–orbit coupling, which would split Br 4p.", "The remaining notes are on the crystal's structure and ground state.", "In a crystal of molecules, the gap in r²SCAN+rVV10 was typically 35 to 45% narrower than by G₀W₀ in our tests."], "caution": "Some of these results are doubtful; see the notes after them.", "structure": {"cell": {"a": 9.036, "b": 5.007, "c": 11.499, "beta": 106.26}, "sites": [["C", "2a", 0.0321, 0, 0.2568], ["C", "2a", 0.0385, 0.1307, 0.1515], ["C", "2a", 0.0865, 0.5823, 0.6802], ["C", "2a", 0.1338, 0.7897, 0.3004], ["C", "2a", 0.1407, 0.0511, 0.0876], ["C", "2a", 0.217, 0.3754, 0.7008], ["C", "2a", 0.2365, 0.8354, 0.1308], ["C", "2a", 0.2364, 0.7062, 0.2375], ["C", "2a", 0.3445, 0.4568, 0.6479], ["C", "2a", 0.3678, 0.3332, 0.5518], ["C", "2a", 0.4429, 0.6851, 0.7085], ["H", "2a", 0.0059, 0.45, 0.5131], ["H", "2a", 0.037, 0.7991, 0.8812], ["H", "2a", 0.1347, 0.7747, 0.7174], ["H", "2a", 0.1352, 0.6891, 0.3844], ["H", "2a", 0.1455, 0.1575, 0.0066], ["H", "2a", 0.1661, 0.1865, 0.6611], ["H", "2a", 0.2632, 0.3447, 0.7987], ["H", "2a", 0.2939, 0.1713, 0.5067], ["H", "2a", 0.3146, 0.5425, 0.2711], ["H", "2a", 0.3804, 0.8748, 0.6918], ["H", "2a", 0.4617, 0.3925, 0.5157], ["H", "2a", 0.4813, 0.6587, 0.8068], ["H", "2a", 0.4557, 0.2039, 0.3246], ["O", "2a", 0.0193, 0.6246, 0.5536], ["Br", "2a", 0.3717, 0.7098, 0.042]], "relaxed_in": "r²SCAN+rVV10", "starting_structure": "a measured one from the Crystallography Open Database"}, "values": {"filled_shells": {"C 2p": {"electrons_per_atom": 2.9, "centre_eV": -4.38, "lower_mark_eV": -8.8, "upper_mark_eV": -0.7}, "H 1s": {"electrons_per_atom": 0.7, "centre_eV": -5.32, "lower_mark_eV": -10.3, "upper_mark_eV": -2.6}, "O 2p": {"electrons_per_atom": 4.8, "centre_eV": -3.94, "lower_mark_eV": -8.6, "upper_mark_eV": -1.1}, "Br 4p": {"electrons_per_atom": 5.0, "centre_eV": -2.25, "lower_mark_eV": -5.4, "upper_mark_eV": -0.7}}, "shares_within_0.3_eV_of_the_valence_band_top_percent": {"C 2p": 80, "Br 4p": 12, "H 1s": 4, "O 2p": 2, "the rest": 1}, "shares_within_0.3_eV_of_the_conduction_band_bottom_percent": {"C 2p": 86, "Br 4p": 2, "H 1s": 2, "O 2p": 1, "the rest": 9}, "shares_of_the_highest_filled_state_percent": {"C 2p": 82, "Br 4p": 10, "H 1s": 5, "O 2p": 2, "the rest": 1}, "shares_of_the_lowest_empty_state_percent": {"C 2p": 86, "Br 4p": 2, "H 1s": 2, "the rest": 10}}, "ground_state": {"method": "r²SCAN+rVV10", "program": "our DFT code", "energy_above_hull_meV_per_atom": 168, "magnetic_order": "none"}, "notes_on_the_results": {"notes": ["What a shell has below the lowest energy that is counted, as in the 2s bands of N, O and F, is left out, so its count can be short. That limit may run through a band here, so the marks and centres of H 1s may depend on it.", "The remaining notes are on the crystal's structure and ground state.", "Its volume ends 6% smaller than in the measured structure from which it began. The calculation leaves out thermal and zero-point expansion."]}, "run_times": {"this_property": ["Our DFT code, r²SCAN+rVV10 single point with density of states (52 atoms, 45 k-points, 385-point k-mesh for the density of states): 2.0 min on 16 vCPUs (AMD EPYC)."]}}